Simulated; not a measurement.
{"step": "MoOF4* → MoOF3* + F*", "covered_by": "Al*, 16 in the cell, or 14.3 a nm²", "face": "Mo(110)", "about": "Part of a network of reactions for the thermal atomic layer deposition of Mo on itself. The slab was cut from the crystal at rev-vdW-DF2's lattice (a = 3.149 Å), and is 6.7 Å thick, with its lowest 50% of atoms held. In rev-vdW-DF2's tests of this slab with Cl, CO and an adatom, a finer k-mesh than the energies' moved an energy of adsorption by up to 0.03 eV (1.5%), a wider cell (where the site was the same) by 0.02 eV (0.8%), and more held layers by 0.02 eV (0.9%), where the percentages are of those energies' mean size. ", "method": "Plane-wave PAW DFT in our DFT code. rev-vdW-DF2 made the structures and vibrations, from starts that learned potentials proposed, and r²SCAN+rVV10, optB88-vdW and RPBE are single points on those structures. optB88-vdW is close kin to rev-vdW-DF2, so their agreement shows little. RPBE has no dispersion, so it binds large fragments too weakly, to the slab and to each other. A star marks what is adsorbed. Energies are electronic, with no zero-point energy unless they say so. PET-MAD ran with D3 dispersion. The slab is Mo64, with its lowest 32 atoms held, in a cell of 1.12 nm² by 25 Å, with a dipole correction. Its k-mesh is 2×2 shifted for structures and 3×3 for energies, which are extrapolated from a Gaussian smearing of 0.2 eV. Each energy had a search for lower electronic states. rev-vdW-DF2's also tested for a magnet, and the other methods have spin only where it found one. In a bond or a structure the slab's atoms are marked (s) and the layer's (l), and z is from the slab's highest atom under the layer alone. Atoms count as bonded within 1.22 times the sum of their covalent radii plus 0.1 Å, and hollows of different stacking aren't told apart. Wavenumbers are with the slab held still, so by the reduced mass the stretch of a bond to one of its atoms is too low, by up to about half where that atom is much the lighter. The layer is held still too, so the stretch of a heavy atom's bond to one of its light atoms can be several times too low. The layer serves as the surface. Its atoms stay near their places in the lowest arrangement found in which all touch the slab, and none of the slab's moves by over about 1.8 Å. Each energy is taken against that layer alone. Whatever the equation names is added to the whole layer. Whether such a layer would form, or last at a process's temperature, isn't tested here. Each reactant and product is at its lowest found, in a cell of its own with the whole layer.", "the_layer_alone_in_rev-vdW-DF2": {"copies_by_their_bonds": {"Al to 3 Mo": 16}, "contacts_of_bonding_length_between_copies": {"Al–Al": 48}}, "search": "The learned potential PET-MAD began 18 scans and 40 guesses with the bonds half made, and refined the lowest. DFT tried 3 of its lowest paths, and a lower one may exist. Moves between sites are taken to be faster than the step.", "known_errors": ["Against 15 barriers of small molecules on Ru, Rh, Ir and NiAl, derived from measurements (three are those of functionals that match molecular beams, one of them RPBE), the mean absolute error was 0.41 eV (46% of the mean size) in rev-vdW-DF2, 0.50 (55%) in r²SCAN+rVV10, 0.35 (39%) in optB88-vdW and 0.16 (18%) in RPBE. On average rev-vdW-DF2 put the 7 from the gas 0.56 eV (77%) too low, the 5 splittings on the surface 0.29 eV (31%) too low and the 3 recombinations 0.28 eV (22%) too high. In rev-vdW-DF2, 29 differences between them of over 0.2 eV (0.87 on average) were 58% off, and 86% had the right sign. So rev-vdW-DF2 missed our pass mark (0.2 eV and 25%, with differences under 50% off and 85% right in sign). RPBE met it. Trends between faces are barely tested. No measured case had a halogen, a precursor or a large ligand, or was on Mo or a silicide.", "In all 26 whole reactions that were checked against tabulated enthalpies (of metal halides, carbonyls and RuO₄), all four methods put the way from the gaseous precursor to the film too far uphill, by a mean 1.6 to 1.9 eV a molecule (47% to 57% of the mean size). Their spread doesn't show this error, and how it's shared among the steps is unknown.", "That check is of clean faces. Among spectators only two values were checked, water's binding among O on Ru and CO's barrier to burning among O on Rh (with 0.44 of a layer, against the measured 0.5), and the mean absolute error was 0.18 eV (20% of the mean size) in rev-vdW-DF2, 0.33 (37%) in r²SCAN+rVV10, 0.18 (21%) in optB88-vdW and 0.27 (30%) in RPBE. These are too few for a pass.", "A lower arrangement may exist. A fragment that is no step's reactant has seldom had such a start.", "Of 161 random states and tops on covered faces, a search twice as long from another seed found one lower by over 0.1 eV for 29 (18%), by 1.12 eV at most, and only a higher one for 25. It found one for 1 of the 2 that had none.", "In 14 random cases with no spin in the narrower cells, VASP's r²SCAN+rVV10 gave the saddles' heights over their two ends within 0.008 eV of this program's on average (1.0% of their mean size), and 0.04 eV at worst."], "outcome": "The top is a saddle that was converged on DFT's forces, with a negative curvature along its mode. DFT relaxations from its two sides gave the structures before and after it. Those could stop at 0.05 eV/Å, so either may be a shelf and no true minimum.", "top_above_the_reactants_eV": {"covered": {"r²SCAN+rVV10": 0.52, "optB88-vdW": 0.29, "RPBE": 0.11}, "clean": {"rev-vdW-DF2": 0.18, "r²SCAN+rVV10": 0.09, "optB88-vdW": 0.17}}, "top_above_the_free_molecule_eV": {"covered": {"rev-vdW-DF2": -3.06, "r²SCAN+rVV10": -3.75, "optB88-vdW": -3.28, "RPBE": -1.83, "range": "1.92 eV, 64% of their mean size (0.69 eV without RPBE)", "signs": "agree"}, "clean": {"rev-vdW-DF2": -3.43, "r²SCAN+rVV10": -4.1, "optB88-vdW": -3.53, "RPBE": -1.64}}, "rise_of_the_top_from_the_clean_face_eV": {"r²SCAN+rVV10": 0.35, "optB88-vdW": 0.25, "RPBE": -0.19, "signs": "differ, but only by RPBE's"}, "rates": {"about": "By transition-state theory, at kT/h over the highest in free energy of the top and the two sides, with no tunnelling, diffusion or count of equivalent paths. Where two fragments meet, a constant is per site, and is to be multiplied by both coverages. The adsorbate's atoms vibrate harmonically on a rigid slab, with imaginary modes and those under 50 cm⁻¹ raised to that, which understates the entropy of what is loosely bound. They leave out the layer's own vibrations and the entropy of its arrangements. The products apart have no energy here, so no rise to them is counted.", "°C": [200, 300, 400], "forward": {"rev-vdW-DF2_zero_point_change_to_the_top_eV": 0.0, "rev-vdW-DF2_prefactor_over_the_top_at_300_°C_per_s": "6.8e+12", "log10_rate_constant_per_s": {"rev-vdW-DF2": [10.5, 10.9, 11.2], "r²SCAN+rVV10": [7.3, 8.3, 9.0], "optB88-vdW": [9.7, 10.3, 10.7], "RPBE": [11.7, 11.9, 12.0], "range": [4.4, 3.6, 3.0], "range_without_RPBE": [3.2, 2.6, 2.2]}}, "from_the_gas": {"about": "Of an ideal gas that is trapped at every collision, and then either leaves or takes this step, on 15 sites a nm².", "collisions_per_site_and_s_at_10_Pa": [5900.0, 5400.0, 4900.0], "log10_chance_per_collision": {"rev-vdW-DF2": [0.0, 0.0, 0.0], "r²SCAN+rVV10": [0.0, 0.0, 0.0], "optB88-vdW": [0.0, 0.0, 0.0], "RPBE": [0.0, 0.0, 0.0], "range": [0.0, 0.0, 0.0], "range_without_RPBE": [0.0, 0.0, 0.0]}}}, "in_rev-vdW-DF2": {"apart": {"MoOF4*": "Mo to 2 Al; F to 1 Al (×3); O to 2 Al"}, "along_the_path": {"before": {"eV_against_the_top_on_the_structures_mesh": -0.15, "parting_Mo1–F5_Å": 1.88, "bonded": "Mo to 3 Al; F to 1 Al (×2); O to 1 Al"}, "top": {"eV_against_the_top_on_the_structures_mesh": 0.0, "parting_Mo1–F5_Å": 1.98, "bonded": "Mo to 3 Al; F to 1 Al (×2); O to 1 Al"}, "after": {"eV_against_the_top_on_the_structures_mesh": -0.72, "parting_Mo1–F5_Å": 3.72, "bonded": "Mo to 4 Al; F to 1 Al (×2); F to 2 Al; O to 1 Al"}}, "at_the_top": {"bonds_to_the_slab_Å": {"Mo1–Al(l)": [2.59, 2.92, 3.25], "F3–Al(l)": [1.76], "F4–Al(l)": [1.79], "O6–Al(l)": [1.82]}, "own_bonds_Å": {"Mo1–F2": 1.86, "Mo1–F3": 2.43, "Mo1–F4": 2.21, "Mo1–F5": 1.98, "Mo1–O6": 1.79}, "bader_charge_e": -2.68, "bader_charges_e": {"Mo1": 1.55, "F2": -0.58, "F3": -0.88, "F4": -0.86, "F5": -0.7, "O6": -1.2}, "work_function_eV": {"the_layer_alone": 4.59, "with_it": 5.24}, "moment_of_the_cell_μB": 0.73, "wavenumbers_cm-1": "74i 60 75 104 130 144 158 179 196 237 278 313 411 446 469 472 638 725", "structure_Å": "Mo1 0.00 0.00 4.36; F2 0.68 -0.67 5.96; F3 2.16 -0.99 3.85; F4 1.58 1.50 3.95; F5 -1.64 -1.09 4.58; O6 -1.04 1.40 3.93; Al(l) 1.81 1.59 2.18; Al(l) -1.09 1.49 2.10; Al(l) -0.11 -1.22 2.08; Al(l) 2.70 -1.13 2.19"}}, "doubts": ["Some of these results are doubtful; see the notes after them."], "notes_on_the_results": {"doubts": ["In rev-vdW-DF2 3 of 5 starts of MoOF4* didn't stay as they were. The lowest of those became MoOF3* + F*, 0.70 eV below the given state, which may be short-lived.", "On PET-MAD 34 of 112 starts of MoOF4* broke up, so it may split as it lands. Its state is only the lowest that stayed whole.", "On PET-MAD 55 of 112 starts of MoOF4* on the clean face broke up, so it may split as it lands. Its state is only the lowest that stayed whole."]}, "run_times": ["a search for a fragment's layers with the learned potential PET-MAD (82 atoms): 610 s on 16 vCPUs (AMD EPYC).", "anneals by molecular dynamics, and relaxations with a learned potential, and not DFT (80 atoms): 119 s on one shared H100.", "relaxations with a learned potential, and not DFT (80 atoms): 1 s on one shared H100.", "rev-vdW-DF2 relaxation of a slab in our DFT code, 3 runs (80 atoms): 33 to 168 s each on 16 vCPUs (AMD EPYC, Intel Xeon).", "rev-vdW-DF2 single point on a slab in our DFT code, with a search for lower electronic states, 4 runs (80 to 86 atoms): 21 to 455 s each on 16 vCPUs (AMD EPYC, Intel Xeon).", "a search for a fragment's poses with the learned potential PET-MAD (86 atoms): 1,491 s on 16 vCPUs (Intel Xeon).", "a search for a step's saddles with the learned potential PET-MAD (86 atoms): 909 s on 16 vCPUs (Intel Xeon).", "rev-vdW-DF2 search for a saddle and its ends in our DFT code, with the learned potential PET-MAD choosing the steps (86 atoms): 5,216 s on 16 vCPUs (AMD EPYC).", "r²SCAN+rVV10 single point on a slab in our DFT code, with a search for lower electronic states, 2 runs (80 to 86 atoms): 193 to 415 s each on 16 vCPUs (AMD EPYC).", "optB88-vdW single point on a slab in our DFT code, with a search for lower electronic states, 2 runs (80 to 86 atoms): 53 to 1,149 s each on 16 vCPUs (AMD EPYC, Intel Xeon).", "RPBE single point on a slab in our DFT code, with a search for lower electronic states, 2 runs (80 to 86 atoms): 50 to 396 s each on 16 vCPUs (AMD EPYC).", "rev-vdW-DF2 force constants of an adsorbate by finite differences in our DFT code (86 atoms): 797 s on 16 vCPUs (AMD EPYC)."]}